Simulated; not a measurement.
{"formula": "Ta3NbW", "space_group": "C2/m", "property": "optical response and colour of a metal", "method": {"name": "r²SCAN", "program": "dft", "known_error": "In our tests on 21 metals, its reflectance near 633 nm missed the measured one by 4 percentage points in the median, but by 19 to 28 in copper, TiN and AuAl₂, and in an earlier test by 38 in VN."}, "notes": ["The spectrum is that of independent particles, without local fields or spin–orbit coupling. The free electrons' damping isn't calculated, but taken as 0.1 eV. The transitions between bands are smeared by 0.1 eV, and their lifetimes, which would smooth peaks and dips, are left out.", "A reflectance is a flat surface's at normal incidence, and the colour is that of its mirror reflection in daylight. They and ε are means over polarisations. The film is free-standing and has that mean ε, and the sunlight is AM1.5G. The sphere is far smaller than the wavelength, and a value for a range is a mean over photon energy.", "The lowest plasmon is taken as the first energy at which ε₁ rises through zero with an ε₂ under 2, or under 5 if that zero is sharp. The strongest peak of energy loss can lie far higher. Over 8 eV ε₁ often grazes zero, so the plasmon can be many eV wide, and another zero could have counted. Its energy hasn't been tested against measurement."], "values": {"unscreened_plasma_energy_of_free_electrons_eV": 6.49, "least_unscreened_plasma_energy_over_polarisations_eV": 6.36, "polarisation_of_plasmon_and_onset": "none, as they are those of the mean ε", "lowest_plasmon_eV": 23.19, "interband_onset_eV": null, "reflectance_percent": {"450 nm": 49, "550 nm": 49, "633 nm": 49, "650 nm": 50}, "permittivity_at_633_nm": {"ε1": -0.12, "ε2": 15}, "interband_ε2": {"0.5 eV": 90, "0.75 eV": 28, "1 eV": 14, "1.25 eV": 9.8, "1.5 eV": 10, "2 eV": 15, "3 eV": 18, "5 eV": 19}, "plasmonic_quality_−ε1/ε2_at_633_nm": 0.01, "colour_CIELAB": {"L*": 75, "a*": 1, "b*": 0, "C*": 1}, "sunlight_absorbed_by_an_opaque_piece_percent": 33, "daylight_through_a_10_nm_film_percent": 27, "width_of_hyperbolic_range_eV": 0.0, "absorption_of_a_small_sphere_in_water_um2_per_um3": {"400 to 700 nm": 14, "700 to 1350 nm": 5.6}, "mean_interband_ε2_from_800_to_2500_nm": 23}, "structure": {"cell": {"a": 13.46, "b": 4.629, "c": 5.674, "beta": 98.11}, "sites": [["Ta", "4i", 0.0035, 0, 0.2531], ["Ta", "4i", 0.2, 0, 0.6445], ["Ta", "4i", 0.3988, 0, 0.047], ["Nb", "4i", 0.1996, 0, 0.1485], ["W", "4i", 0.403, 0, 0.5474]], "relaxed_in": "r²SCAN", "starting_structure": "a calculated one from the Alexandria database"}, "ground_state": {"method": "r²SCAN", "program": "dft", "energy_above_hull_meV_per_atom": 16, "magnetic_order": "none"}, "notes_on_the_results": {"notes": ["The free electrons' plasma energy is 6.49 eV (6.7 at 38° from a, 6.4 at 46° from c and 6.4 along b). The mean ε₁ first rises through zero at 1.97 eV, but with an ε₂ of 15 that is too damped to count as a plasmon. The lowest zero that is sharp, or has little loss, is the plasmon at 23.19 eV.", "Up to 8 eV, the mean ε₂ of the transitions between bands has local peaks of 18 at 3.0 eV and 20 at 5.4 eV. It is already over 1 at 0.3 eV, the lowest energy that is looked at, so no onset is given. A clear window, in which it stays under 1 just above the plasmon, is looked for only where the plasmon lies under 5 eV.", "At 633 nm, by axis, ε is −0.58 + 15i at 44° from a, 0.11 + 15i along b and 0.11 + 15i at 36° from c.", "The absorption of a small sphere of it in water has no strong, clear peak between 0.5 and 5 eV. The sphere's plasmon needs ε₁ near −3.5 and a small ε₂.", "From 3.59 eV to 3.84 eV, ε₁ is negative for one polarisation and positive for another, and that is the widest of several such stretches. But to count as hyperbolic it has to be larger in size than ε₂ in both, and no such range is 0.05 eV wide. Within that stretch it comes nearest at 3.68 eV, where ε is −0.18 + 15i along b and 0.35 + 15i at 37° from c."]}, "run_times": {"this_property": ["r²SCAN single point with independent-particle optics (10 atoms, 384 k-points, 102 empty bands, k·p interpolation between the k-points): 24 min on 16 vCPUs (AMD EPYC)."]}}